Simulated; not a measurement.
{"formula": "SrRhF6", "space_group": "P-1", "property": "surface energy and band edges", "of": {"face": "(1 -1 0)", "termination": "F, with F at 0.33 Å and F at 1.09 Å beneath it as cut"}, "method": {"name": "r²SCAN on a slab", "program": "dft", "known_error": "Magnets with a gap are untested, and on ten faces of other crystals ionisation energies were on average 0.8 eV too low in r²SCAN and 0.4 eV off in HSE06, and up to 1.7 and 1.1 too low."}, "notes": ["The slab was started in the crystal's magnetic order, and no other was tried at the face.", "The band edges are the crystal's own, and leave out the face's states in the gap.", "The moments are sizes, for each element's outermost atoms, however deep those lie. Each is within a sphere whose radius is about 0.4 of its atom's shortest bond, so a change in that bond at the face changes the value by that alone.", "The cut breaks 13.9 Sr–F (2.64 to 2.71 Å) bonds per nm², for the two new faces together.", "The slab's atoms weren't shaken in DFT, so any distortion that orders the orbitals at the face may have been missed. In our tests with a U on six faces whose ions have a choice of orbitals, shaking lowered two surface energies, by 12 and 23%.", "The slab is bare and stoichiometric. A learned potential (PET-OMat) chose its cut and starting positions, from which r²SCAN relaxed it, with its middle held. A reconstruction may have been missed.", "The remaining notes are on the crystal's structure and ground state.", "r²SCAN can choose the wrong magnetic order, or give one to a crystal that really has none."], "caution": "The crystal's structure or ground state is in some doubt; see the notes after the results.", "values": {"surface_energy_J_per_m2": 0.25, "ionisation_energy_eV": 8.09, "electron_affinity_eV": 7.6, "gap_at_face_eV": 0.18, "filled_surface_states_above_valence_top_eV": 0.31, "tensile_surface_stress_averaged_over_directions_N_per_m": 0.9, "outer_atoms_move_out_from_slab_middle_A": {"F": -0.01}, "moment_within_spheres_of_topmost_atoms_μB": {"Rh": 0.58}, "their_moment_within_spheres_in_the_crystal_μB": {"Rh": 0.58}}, "structure": {"cell": {"a": 4.606, "b": 4.765, "c": 4.798, "alpha": 97.97, "beta": 97.88, "gamma": 98.38}, "sites": [["Sr", "1a", 0, 0, 0], ["Rh", "1h", 0.5, 0.5, 0.5], ["F", "2i", 0.1606, 0.5636, 0.2594], ["F", "2i", 0.2593, 0.1648, 0.5657], ["F", "2i", 0.4377, 0.7481, 0.8381]], "relaxed_in": "r²SCAN", "starting_structure": "a calculated one from the Materials Project", "slab": {"atoms": 160, "thickness_A": 17.7, "surface_cell": {"a": 4.8, "b": 23.96, "gamma": 89.1}}}, "ground_state": {"method": "r²SCAN", "program": "dft", "energy_above_hull_meV_per_atom": 0, "magnetic_order": "ferromagnetic", "kind_of_order_is_decided_in_this_method": false}, "notes_on_the_results": {"notes": ["A calculation of the band edges in HSE06 failed.", "The remaining notes are on the crystal's structure and ground state.", "The crystal's relaxation began in space group R-3m with 8 atoms in the primitive cell, and didn't keep that symmetry.", "The magnetic order is undecided, since an order that lay near or below parallel spins in rougher runs has no final run on this structure.", "Without a U, the gap in r²SCAN of a compound with moments on an open d shell can be several times too narrow.", "The ground state leaves out spin–orbit coupling, which is strong on Rh, and can change or remove the moments, and with them the order and any gap."]}, "run_times": {"this_property": ["The learned potential PET-OMat, first guess at the structure, which DFT may not use (32 atoms): 19 s on 4 vCPUs (AMD EPYC).", "The learned potential PET-OMat, screening and relaxations of candidate slabs, 4 runs: from 2.8 min (at most 96 atoms, 1 face) to 12 min (at most 200 atoms, 10 faces) on 16 vCPUs, summing to 22 min.", "r²SCAN relaxation in a fixed cell, 6 runs (spin-polarised, cell with vacuum): from 2.3 min (96 atoms, 5 k-points, 8 steps) to 5.8 min (160 atoms, 6 k-points, 7 steps) on 16 vCPUs (AMD EPYC), summing to 27 min.", "r²SCAN single point, 12 runs (spin-polarised): from 35 s (32 atoms, 90 k-points) to 4.6 min (160 atoms, 12 k-points, cell with vacuum) on 16 vCPUs (AMD EPYC), summing to 22 min.", "r²SCAN single point with band energies, 4 runs (spin-polarised): from 11 s (8 atoms, 216 k-points, bands at 1 k-point) to 8.2 min (160 atoms, 12 k-points, bands at 14 k-points, cell with vacuum) on 16 vCPUs (AMD EPYC), summing to 23 min.", "r²SCAN single point with band energies (8 atoms, 75 k-points, bands at 1 k-point, spin-polarised): 9 s on 4 vCPUs (AMD EPYC).", "HSE06 single point with band energies (8 atoms, 75 k-points, bands at 7 k-points, spin-polarised): 50 s on 16 vCPUs (Intel Xeon).", "HSE06 single point, with its SCF unconverged, 4 runs (96 atoms, 4 k-points, spin-polarised, cell with vacuum): 26 to 34 min each on 32 vCPUs, summing to 2.0 h.", "HSE06 single point, out of memory, 2 runs (96 atoms, 4 k-points, spin-polarised, cell with vacuum): 14 to 80 s each on 32 vCPUs (AMD EPYC).", "Together these used 90 vCPU-hours.", "These runs were for 3 cuts of its faces together."]}}